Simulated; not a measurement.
{"step": "SiFI2* → SiFI* + I*", "face": "PtSi(011)", "about": "Part of a network of reactions for the thermal atomic layer deposition of PtSi on itself. The slab was cut from the crystal at rev-vdW-DF2's lattice (a = 5.657, b = 3.626, c = 5.967 Å), and is 8.2 Å thick, with its lowest 50% of atoms held and Si outermost. In rev-vdW-DF2 it had the lowest surface energy of 37 endings of 9 low-index faces that aren't polar, each in its smallest cell, at chemical potentials midway between those of the film's equilibria with its two neighbouring solids. In rev-vdW-DF2's tests of this slab with Cl, CO and an adatom, a finer k-mesh than the energies' moved an energy of adsorption by up to 0.02 eV (1.4%), and more held layers by 0.11 eV (9.7%), where the percentages are of those energies' mean size.", "method": "Plane-wave PAW DFT in our DFT code. rev-vdW-DF2 made the structures and vibrations, from starts that learned potentials proposed, and r²SCAN+rVV10, optB88-vdW and RPBE are single points on those structures. optB88-vdW is close kin to rev-vdW-DF2, so their agreement shows little, and RPBE has no dispersion, so it binds large fragments too weakly. A star marks what is adsorbed. Each fragment is alone in its cell on a clean face, where a film that grows is crowded and rough. Energies are electronic, with no zero-point energy unless they say so. The slab is Pt48Si48, with its lowest 48 atoms held, in a cell of 1.58 nm² by 25 Å, with a dipole correction. Its k-mesh is 2×2 shifted for structures and 2×2 shifted for energies, which are extrapolated from a Gaussian smearing of 0.2 eV. Each energy had a search for lower electronic states. rev-vdW-DF2's also tested for a magnet, and the other methods have spin only where it found one. Wavenumbers are with the slab held still, so by the reduced mass the stretch of a bond to one of its atoms is too low, by up to about half where that atom is much the lighter. Reactants and products are each at their lowest found, and apart, from runs that aren't among those timed here. Atoms count as bonded within 1.22 times the sum of their covalent radii plus 0.1 Å, and hollows of different stacking aren't told apart.", "search": "The learned potential PET-MAD began 18 scans and 40 guesses with the bonds half made, and refined the lowest, which it also tried at 24 other places. Another learned potential climbed from 32 copies of the lowest tops. DFT tried 3 of the lowest paths, and a lower one may exist. Moves between sites and conformers are taken to be faster than the step. One calculator jumped between all these structures, which is the likely cause of any warning on its trajectory's energy.", "known_errors": ["Against 15 barriers of small molecules on Ru, Rh, Ir and NiAl, derived from measurements (three are those of functionals that match molecular beams, one of them RPBE), the mean absolute error was 0.41 eV (46% of the mean size) in rev-vdW-DF2, 0.50 (55%) in r²SCAN+rVV10, 0.35 (39%) in optB88-vdW and 0.16 (18%) in RPBE. On average rev-vdW-DF2 put the 7 from the gas 0.56 eV (77%) too low, the 5 splittings on the surface 0.29 eV (31%) too low and the 3 recombinations 0.28 eV (22%) too high. In rev-vdW-DF2, 29 differences between them of over 0.2 eV (0.87 on average) were 58% off, and 86% had the right sign. So rev-vdW-DF2 missed our pass mark (0.2 eV and 25%, with differences under 50% off and 85% right in sign). RPBE met it. Trends between faces are barely tested. No measured case had a halogen, a precursor or a large ligand, or was on Mo or a silicide.", "A random 162 steps were searched again on PET-MAD alone, about three times as hard and from another seed. In rev-vdW-DF2 its top was over 0.1 eV lower (about 14% of a typical barrier) in 24, and that much higher in 11. Only 10 of the lower ones were converged saddles that lead to the products, and those were at most 0.5 eV lower.", "As a test of the program alone, VASP made r²SCAN+rVV10 single points on the same structures for 1099 steps of smaller fragments without spin. Its barriers differed from our DFT code's by a mean 0.004 eV (0.6% of their mean size), and by at most 0.03."], "outcome": "The top is a saddle that was converged on DFT's forces, with a negative curvature along its mode. DFT relaxations from its two sides gave the structures before and after it. Those could stop at 0.05 eV/Å, so either may be a shelf and no true minimum.", "top_above_the_reactants_eV": {"rev-vdW-DF2": 0.04, "r²SCAN+rVV10": 0.09, "optB88-vdW": 0.09, "RPBE": 0.36, "range": "0.32 eV, 221% of their mean size (0.05 eV without RPBE)"}, "reaction_energy_eV": {"rev-vdW-DF2": -0.47, "r²SCAN+rVV10": -0.46, "optB88-vdW": -0.43, "RPBE": -0.25, "range": "0.22 eV, 55% of their mean size (0.04 eV without RPBE)", "signs": "agree"}, "rates": {"about": "By transition-state theory, at kT/h over the highest in free energy of the top and the two sides, with no tunnelling, diffusion or count of equivalent paths. Where two fragments meet, a constant is per site, and is to be multiplied by both coverages. The adsorbate's atoms vibrate harmonically on a rigid slab, with imaginary modes and those under 50 cm⁻¹ raised to that, which understates the entropy of what is loosely bound.", "°C": [200, 300, 400], "forward": {"rev-vdW-DF2_zero_point_change_to_the_top_eV": -0.02, "rev-vdW-DF2_prefactor_over_the_top_at_300_°C_per_s": "2.8e+12", "log10_rate_constant_per_s": {"rev-vdW-DF2": [12.2, 12.3, 12.3], "r²SCAN+rVV10": [11.7, 11.8, 11.9], "optB88-vdW": [11.7, 11.8, 11.9], "RPBE": [8.8, 9.4, 9.9], "range": [3.4, 2.9, 2.4], "range_without_RPBE": [0.5, 0.5, 0.4]}}, "backward": {"rev-vdW-DF2_zero_point_change_to_the_top_eV": -0.01, "rev-vdW-DF2_prefactor_over_the_top_at_300_°C_per_s": "2.9e+12", "log10_rate_constant_per_s": {"rev-vdW-DF2": [7.1, 8.1, 8.7], "r²SCAN+rVV10": [6.7, 7.7, 8.4], "optB88-vdW": [7.0, 8.0, 8.7], "RPBE": [6.0, 7.1, 7.9], "range": [1.1, 1.0, 0.8], "range_without_RPBE": [0.4, 0.4, 0.3]}}}, "in_rev-vdW-DF2": {"apart": {"SiFI2*": "Si to 1 Si", "SiFI*": "Si to 2 Pt and 1 Si", "I*": "I to 1 Si"}, "along_the_path": {"before": {"eV_against_the_top_on_the_structures_mesh": 0.0, "parting_Si2–I4_Å": 2.76, "bonded": "Si to 1 Pt; I to 1 Si"}, "top": {"eV_against_the_top_on_the_structures_mesh": 0.0, "parting_Si2–I4_Å": 2.83, "bonded": "Si to 1 Pt; I to 1 Si"}, "after": {"eV_against_the_top_on_the_structures_mesh": -0.4, "parting_Si2–I4_Å": 4.03, "bonded": "Si to 1 Pt and 1 Si; I to 1 Si"}}, "at_the_top": {"bonds_to_the_slab_Å": {"Si2–Pt(s)": [2.37], "I4–Si(s)": [2.61]}, "own_bonds_Å": {"F1–Si2": 1.61, "Si2–I3": 2.5, "Si2–I4": 2.83}, "bader_charge_e": 0.02, "bader_charges_e": {"F1": -0.87, "Si2": 1.62, "I3": -0.42, "I4": -0.31}, "work_function_eV": {"clean": 5.07, "with_it": 4.98}, "d_band_centre_of_the_bonded_atoms_when_clean_eV": -3.52, "largest_move_of_a_slab_atom_Å": 0.19, "wavenumbers_cm-1": "12 31 34 50 64 79 128 166 171 218 382 813", "structure_Å": "F1 0.00 0.00 2.01; Si2 0.03 -1.53 1.48; I3 1.06 -2.82 3.36; I4 -2.67 -1.87 2.24; Pt(s) 0.44 -2.12 -0.78; Si(s) -3.53 -1.32 -0.16"}}, "doubts": ["Some of these results are doubtful; see the notes after them."], "notes_on_the_results": {"doubts": ["On a rigid slab the saddle has no imaginary mode, so its lowest one is left out of the rates."]}, "run_times": ["a search for a fragment's poses with the learned potential PET-MAD (100 atoms): 565 s on 16 vCPUs (Intel Xeon).", "a search for a step's saddles with the learned potential PET-MAD (100 atoms): 1,050 s on 16 vCPUs (AMD EPYC).", "rev-vdW-DF2 search for a saddle and its ends in our DFT code, with the learned potential PET-MAD choosing the steps, 2 runs (100 atoms): 879 to 950 s each on 16 vCPUs (AMD EPYC, Intel Xeon).", "rev-vdW-DF2 relaxation of a slab in our DFT code (96 atoms): 43 s on 16 vCPUs (AMD EPYC).", "rev-vdW-DF2 single point on a slab in our DFT code, with a search for lower electronic states, 3 runs (96 to 100 atoms): 25 to 322 s each on 16 vCPUs (AMD EPYC).", "r²SCAN+rVV10 single point on a slab in our DFT code, with a search for lower electronic states, 2 runs (96 to 100 atoms): 132 to 137 s each on 16 vCPUs (AMD EPYC).", "optB88-vdW single point on a slab in our DFT code, with a search for lower electronic states, 2 runs (96 to 100 atoms): 42 to 162 s each on 16 vCPUs (AMD EPYC, Intel Xeon).", "RPBE single point on a slab in our DFT code, with a search for lower electronic states, 2 runs (96 to 100 atoms): 25 to 58 s each on 16 vCPUs (AMD EPYC).", "searches for saddles and their ends with a learned potential, and not DFT (100 atoms): 19 s on one shared H100.", "rev-vdW-DF2 force constants of an adsorbate by finite differences in our DFT code (100 atoms): 971 s on 16 vCPUs (Intel Xeon)."]}